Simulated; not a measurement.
{"formula": "IrCuZn2", "space_group": "P4/mmm", "property": "plasma frequency and Fermi velocity", "method": {"name": "r²SCAN", "program": "The DFT code and BoltzTraP2 26.3.1", "known_error": "In our tests on 28 metals, its plasma frequencies missed the measured ones by 13% in the median and were mostly too high, most of all in the magnets Fe and FeSn, at 1.7 and 2.6 times the measured."}, "notes": ["BoltzTraP2 interpolated the bands from 343 irreducible k-points. The sums over the Fermi surface are at 300 K, without spin–orbit coupling. The plasma frequency is Drude's, unscreened. All electrons are taken to have one mean free path λ, which isn't calculated. Correlations that make electrons heavier are left out."], "structure": {"cell": {"a": 3.824, "c": 3.563}, "sites": [["Ir", "1a", 0, 0, 0], ["Cu", "1c", 0.5, 0.5, 0], ["Zn", "2e", 0, 0.5, 0.5]], "relaxed_in": "r²SCAN", "starting_structure": "a calculated one from the Alexandria database"}, "values": {"plasma_frequency_eV": 5.4, "rms_fermi_velocity_1e5_m_per_s": 7.67, "resistivity_times_mean_free_path_1e-16_ohm_m2": 13.7, "lowest_plasma_frequency_eV": 4.88, "highest_plasma_frequency_eV": 6.32, "resistivity_times_mean_free_path_along_best_axis_1e-16_ohm_m2": 10.0, "resistivity_times_mean_free_path_along_worst_axis_1e-16_ohm_m2": 16.7}, "ground_state": {"method": "r²SCAN", "program": "dft", "energy_above_hull_meV_per_atom": 0, "magnetic_order": "none"}, "notes_on_the_results": {"notes": ["The plasma frequency is 4.88 eV in the ab plane and 6.32 along c, with a root mean square of 5.40. On their own k-mesh, these sums have 0.25 states per eV and atom at the Fermi level.", "The resistivity times λ is 16.7 × 10⁻¹⁶ Ω m² in the ab plane and 10.0 along c, with a harmonic mean of 13.7."]}, "run_times": {"this_property": ["r²SCAN single point with band energies, 3 runs (4 atoms, 800 k-points): from 10 s (bands at 140 k-points) to 15 s (bands at 320 k-points) on 4 vCPUs (AMD EPYC), summing to 37 s.", "BoltzTraP2, band interpolation and Boltzmann transport, 2 runs (4 atoms, 4 bands): 12 s (140 irreducible k-points) and 12 s (343 irreducible k-points) on 4 vCPUs (AMD EPYC).", "Together these used 4.1 vCPU-minutes."]}}